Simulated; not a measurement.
{"formula": "LiPaZrS4", "space_group": "Imma", "property": "Bader charges", "method": {"name": "r²SCAN, with Bader's analysis of the density", "program": "our DFT code", "known_error": "In our tests on over 100 crystals, our DFT code's and VASP's mean charges of an element differed by 0.01 e in the median, and by about 0.3 e at most, in perchlorates, where our DFT code's match a calculation with all the electrons."}, "notes": ["A Bader charge is not an oxidation state: in a salt it's usually smaller, and in an alloy it also counts how the atoms share the space.", "Our own script averages the atoms' charges, and gives any maximum of the density on a bond between two like atoms of a non-metal or metalloid to those atoms.", "Electrons between the atoms, as in an electride, count as an atom's unless the density has a maximum there.", "The values leave out spin–orbit coupling.", "The remaining notes are on the crystal's structure and ground state.", "Few compounds of Pa have been made, so a missing competing phase is likelier than usual.", "A partly filled 5f shell has several states in r²SCAN, and a calculation can end in one that is up to 0.1 eV per atom above the lowest, with another gap and another ranking of the magnetic orders.", "r²SCAN puts the filled 5f levels of protactinium too high and the empty ones too low, which can close a gap, and then makes its magnetic order unreliable.", "r²SCAN can give a metal moments that are too large, or that the real one lacks, and can choose the wrong order."], "caution": "The crystal's structure or ground state is in some doubt; see the notes after the results.", "structure": {"cell": {"a": 7.438, "b": 8.054, "c": 10.87}, "sites": [["Li", "4e", 0, 0.25, 0.6356], ["Pa", "4a", 0, 0, 0], ["Zr", "4c", 0.25, 0.25, 0.25], ["S", "8h", 0, 0.021, 0.25], ["S", "8i", 0.2469, 0.25, 0.0097]], "relaxed_in": "r²SCAN", "starting_structure": "a calculated one from the Alexandria database"}, "values": {"mean_charges_e": {"Li": 0.9, "Pa": 2.2, "Zr": 1.99, "S": -1.27}, "mean_basin_volumes_Å3": {"Li": 4.0, "Pa": 20.0, "Zr": 13.6, "S": 31.3}}, "ground_state": {"method": "r²SCAN", "program": "our DFT code", "energy_above_hull_meV_per_atom": 49, "magnetic_order": "ferromagnetic"}, "notes_on_the_results": {"notes": ["The remaining notes are on the crystal's structure and ground state.", "The ground state's moments on protactinium are the spins alone, without the orbital moments that spin–orbit coupling brings. The real moments on protactinium, and their order, may be quite different, or they may vanish.", "Spin–orbit coupling takes the ground state's density of states at the Fermi level from 0.46 to 0.61 per eV per atom. So large a change may come from a sharp peak, and is then unreliable."]}, "run_times": {"this_property": ["Our DFT code, r²SCAN single point with Bader charges (14 atoms, 360 k-points, spin-polarised): 2.0 min on 16 vCPUs (Intel Xeon)."]}}